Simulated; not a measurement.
{"step": "Hf(cyclo[CCHCHCHCH])* → Hf* + cyclo[CCHCHCHCH]*", "face": "HfSi(210)", "about": "Part of a network of reactions for the thermal atomic layer deposition of HfSi on itself. The slab was cut from the crystal at rev-vdW-DF2's lattice (a = 6.878, b = 3.778, c = 5.234 Å), and is 6.0 Å thick, with its lowest 42% of atoms held and Si outermost. In rev-vdW-DF2 it had the lowest surface energy of 39 endings of 9 low-index faces that aren't polar, each in its smallest cell, at chemical potentials midway between those of the film's equilibria with its two neighbouring solids. In rev-vdW-DF2's tests of this slab with Cl, CO and an adatom, a finer k-mesh than the energies' moved an energy of adsorption by up to 0.004 eV (0.2%), a wider cell (where the site was the same) by 0.009 eV (0.5%), and more held layers by 0.07 eV (4.1%), where the percentages are of those energies' mean size.", "method": "Plane-wave PAW DFT in our DFT code. rev-vdW-DF2 made the structures and vibrations, from starts that learned potentials proposed, and r²SCAN+rVV10, optB88-vdW and RPBE are single points on those structures. optB88-vdW is close kin to rev-vdW-DF2, so their agreement shows little, and RPBE has no dispersion, so it binds large fragments too weakly. A star marks what is adsorbed. Each fragment is alone in its cell on a clean face, where a film that grows is crowded and rough. Energies are electronic, with no zero-point energy unless they say so. The slab is Hf24Si24, with its lowest 20 atoms held, in a cell of 1.07 nm² by 25 Å, with a dipole correction. Its k-mesh is 2×2 shifted for structures and 3×3 for energies, which are extrapolated from a Gaussian smearing of 0.2 eV. Each energy had a search for lower electronic states. rev-vdW-DF2's also tested for a magnet, and the other methods have spin only where it found one. Wavenumbers are with the slab held still, so by the reduced mass the stretch of a bond to one of its atoms is too low, by up to about half where that atom is much the lighter. Reactants and products are each at their lowest found, and apart, from runs that aren't among those timed here. Atoms count as bonded within 1.22 times the sum of their covalent radii plus 0.1 Å, and hollows of different stacking aren't told apart.", "search": "The learned potential PET-MAD began 32 scans, and refined the lowest, which it also tried at 24 other places. Another learned potential climbed from 32 copies of the lowest tops. DFT tried 3 of the lowest paths, and a lower one may exist. Moves between sites and conformers are taken to be faster than the step. One calculator jumped between all these structures, which is the likely cause of any warning on its trajectory's energy.", "known_errors": ["Against 15 barriers of small molecules on Ru, Rh, Ir and NiAl, derived from measurements (three are those of functionals that match molecular beams, one of them RPBE), the mean absolute error was 0.41 eV (46% of the mean size) in rev-vdW-DF2, 0.50 (55%) in r²SCAN+rVV10, 0.35 (39%) in optB88-vdW and 0.16 (18%) in RPBE. On average rev-vdW-DF2 put the 7 from the gas 0.56 eV (77%) too low, the 5 splittings on the surface 0.29 eV (31%) too low and the 3 recombinations 0.28 eV (22%) too high. In rev-vdW-DF2, 29 differences between them of over 0.2 eV (0.87 on average) were 58% off, and 86% had the right sign. So rev-vdW-DF2 missed our pass mark (0.2 eV and 25%, with differences under 50% off and 85% right in sign). RPBE met it. Trends between faces are barely tested. No measured case had a halogen, a precursor or a large ligand, or was on Mo or a silicide.", "In all 26 whole reactions that were checked against tabulated enthalpies (of metal halides, carbonyls and RuO₄), all four methods put the way from the gaseous precursor to the film too far uphill, by a mean 1.6 to 1.9 eV a molecule (47% to 57% of the mean size). Their spread doesn't show this error, and how it's shared among the steps is unknown.", "A random 162 steps were searched again on PET-MAD alone, about three times as hard and from another seed. In rev-vdW-DF2 its top was over 0.1 eV lower (about 14% of a typical barrier) in 24, and that much higher in 11. Only 10 of the lower ones were converged saddles that lead to the products, and those were at most 0.5 eV lower.", "As a test of the program alone, VASP made r²SCAN+rVV10 single points on the same structures for 1099 steps of smaller fragments without spin. Its barriers differed from our DFT code's by a mean 0.004 eV (0.6% of their mean size), and by at most 0.03."], "outcome": "The top is a saddle that was converged on DFT's forces, with a negative curvature along its mode. DFT relaxations from its two sides gave the structures before and after it. Those could stop at 0.05 eV/Å, so either may be a shelf and no true minimum.", "top_above_the_reactants_eV": {"rev-vdW-DF2": 2.68, "r²SCAN+rVV10": 3.0, "optB88-vdW": 2.61, "RPBE": 2.56, "range": "0.44 eV, 16% of their mean size (0.39 eV without RPBE)"}, "reaction_energy_eV": {"rev-vdW-DF2": 1.18, "r²SCAN+rVV10": 1.46, "optB88-vdW": 1.14, "RPBE": 1.25, "range": "0.32 eV, 25% of their mean size (0.32 eV without RPBE)", "signs": "agree"}, "rates": {"about": "By transition-state theory, at kT/h over the highest in free energy of the top and the two sides, with no tunnelling, diffusion or count of equivalent paths. Where two fragments meet, a constant is per site, and is to be multiplied by both coverages. The adsorbate's atoms vibrate harmonically on a rigid slab, with imaginary modes and those under 50 cm⁻¹ raised to that, which understates the entropy of what is loosely bound.", "°C": [200, 300, 400], "forward": {"rev-vdW-DF2_zero_point_change_to_the_top_eV": -0.04, "rev-vdW-DF2_prefactor_over_the_top_at_300_°C_per_s": "2.6e+13", "log10_rate_constant_per_s": {"rev-vdW-DF2": [-14.8, -9.9, -6.4], "r²SCAN+rVV10": [-18.3, -12.7, -8.8], "optB88-vdW": [-14.1, -9.2, -5.8], "RPBE": [-13.6, -8.8, -5.5], "range": [4.7, 3.9, 3.3], "range_without_RPBE": [4.2, 3.5, 3.0]}}, "backward": {"rev-vdW-DF2_zero_point_change_to_the_top_eV": -0.08, "rev-vdW-DF2_prefactor_over_the_top_at_300_°C_per_s": "2.4e+13", "log10_rate_constant_per_s": {"rev-vdW-DF2": [-1.8, 0.9, 2.8], "r²SCAN+rVV10": [-2.3, 0.5, 2.5], "optB88-vdW": [-1.5, 1.1, 3.0], "RPBE": [0.2, 2.6, 4.2], "range": [2.5, 2.1, 1.7], "range_without_RPBE": [0.8, 0.6, 0.5]}}}, "in_rev-vdW-DF2": {"apart": {"Hf(cyclo[CCHCHCHCH])*": "Hf to 4 Hf and 2 Si; C to 2 Hf and 1 Si; C to 1 Hf (×2)", "Hf*": "Hf to 4 Hf and 2 Si", "cyclo[CCHCHCHCH]*": "C to 1 Hf and 1 Si; C to 1 Hf (×3); C to 2 Hf"}, "along_the_path": {"before": {"eV_against_the_top_on_the_structures_mesh": -2.7, "parting_Hf1–C3_Å": 2.45, "bonded": "Hf to 4 Hf and 2 Si; C to 2 Hf and 1 Si; C to 1 Hf (×2)"}, "top": {"eV_against_the_top_on_the_structures_mesh": 0.0, "parting_Hf1–C3_Å": 3.43, "bonded": "Hf to 4 Hf and 2 Si; C to 2 Hf and 1 Si; C to 1 Hf; H to 1 Hf"}, "after": {"eV_against_the_top_on_the_structures_mesh": -0.28, "parting_Hf1–C3_Å": 3.62, "bonded": "Hf to 3 Hf and 2 Si; C to 2 Hf and 1 Si; C to 1 Hf (×2)"}}, "at_the_top": {"bonds_to_the_slab_Å": {"Hf1–Si(s)": [2.5, 2.79], "Hf1–Hf(s)": [3.03, 3.12, 3.13, 3.79], "C2–Si(s)": [1.99], "C2–Hf(s)": [2.37, 2.58], "C3–Hf(s)": [2.38], "H4–Hf(s)": [2.1]}, "own_bonds_Å": {"C2–C3": 1.48, "C3–C5": 1.41, "C5–C7": 1.4, "C2–C9": 1.44, "C7–C9": 1.41}, "bader_charge_e": -0.75, "bader_charges_e": {"Hf1": 0.56, "C2": -0.91, "C3": -0.31, "C5": -0.03, "C7": -0.04, "C9": -0.08}, "work_function_eV": {"clean": 4.4, "with_it": 3.65}, "d_band_centre_of_the_bonded_atoms_when_clean_eV": 1.44, "largest_move_of_a_slab_atom_Å": 0.43, "wavenumbers_cm-1": "65i 53 69 88 144 149 175 239 265 350 566 582 697 777 804 828 856 956 1045 1082 1110 1186 1289 1370 1415 1485 2670 3092 3109 3130", "structure_Å": "Hf1 0.00 0.00 1.32; C2 3.27 -2.49 1.19; C3 2.02 -2.70 1.95; H4 0.98 -2.92 1.60; C5 2.34 -3.27 3.20; H6 1.60 -3.61 3.93; C7 3.73 -3.42 3.29; H8 4.28 -3.81 4.14; C9 4.30 -2.94 2.10; H10 5.37 -2.77 1.94; Si(s) -0.32 -0.33 -1.13; Hf(s) 2.06 0.97 -0.83; Hf(s) -1.85 -2.49 -0.84; Hf(s) 1.47 -2.21 -0.31; Hf(s) -0.87 2.33 -0.41; Si(s) -2.50 0.18 0.10; Hf(s) 4.47 -3.65 -0.77; Si(s) 3.90 -1.03 -0.01"}}, "run_times": ["a search for a fragment's poses with the learned potential PET-MAD (58 atoms): 470 s on 16 vCPUs (AMD EPYC).", "a search for a step's saddles with the learned potential PET-MAD (58 atoms): 1,035 s on 16 vCPUs (AMD EPYC).", "rev-vdW-DF2 search for a saddle and its ends in our DFT code, with the learned potential PET-MAD choosing the steps, 2 runs (58 atoms): 741 to 2,707 s each on 16 vCPUs (Intel Xeon).", "rev-vdW-DF2 relaxation of a slab in our DFT code (48 atoms): 69 s on 16 vCPUs (Intel Xeon).", "rev-vdW-DF2 single point on a slab in our DFT code, with a search for lower electronic states, 3 runs (48 to 58 atoms): 46 to 268 s each on 16 vCPUs (AMD EPYC, Intel Xeon).", "r²SCAN+rVV10 single point on a slab in our DFT code, with a search for lower electronic states, 2 runs (48 to 58 atoms): 94 to 168 s each on 16 vCPUs (AMD EPYC).", "optB88-vdW single point on a slab in our DFT code, with a search for lower electronic states, 2 runs (48 to 58 atoms): 55 s each on 16 vCPUs (Intel Xeon).", "RPBE single point on a slab in our DFT code, with a search for lower electronic states, 2 runs (48 to 58 atoms): 29 to 33 s each on 16 vCPUs (AMD EPYC).", "searches for saddles and their ends with a learned potential, and not DFT (58 atoms): 30 s on one shared H100.", "rev-vdW-DF2 force constants of an adsorbate by finite differences in our DFT code, 2 runs (58 atoms): 566 to 656 s each on 16 vCPUs (AMD EPYC, Intel Xeon)."]}